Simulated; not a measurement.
{"material": "amorphous SiO₂/largely crystalline HfO₂ with an oxide layer of 50% Dy and 50% La", "family": "dipole layers between amorphous silica and largely crystalline hafnia", "design": {"dopant": "La", "codopant": "Dy", "share": 50}, "added_cations_1e14_per_cm2": {"Dy": 3.63, "La": 3.63}, "method": "Learned potentials made this structure. NEP89 quenched the two films, and PET-MAD relaxed them, and then, with every mass set to 25 u, melted the middle of the stack at 5000 K, held it at 3200 K for 4.5 ps, cooled it to 1400 K in 9 ps and then to 100 K, and relaxed it. r²SCAN in our DFT code at 500 eV (PAW, Γ point, dipole correction) then relaxed it for up to 12 steps, towards 0.12 eV/Å. Atoms tagged 0 stayed where the potentials put them, and those tagged 2 moved as one body. The undoped stacks' and crystalline oxides' values were calculated beforehand in our DFT code, with the same PAW files. A threshold shift is the vacuum step of a blank, which is the same stack with a layer of HfO₂, less this stack's. The learned potential is poor for open 4f shells, so it melted Y in place of Dy, and only the DFT relaxation tells the two apart. There Dy is trivalent, with its 4f electrons held in the core, so their levels are left out of the gap.", "check_against_measurements": "This method missed its check: for six elements, differences between mean shifts were 0.32 V off, where 0.25 was allowed and predicting no change gives 0.44. That supports a large change's direction, and not its size. The other quantities are unchecked. Measured with Dy alone, in other stacks: about −0.25 V from a 1 nm cap, of which an unknown share reached the interface (Van Elshocht et al., Journal of Vacuum Science and Technology B 27, 209, 2009).", "limits": "There is no silicon channel, gate metal or fixed charge, and the layer was put at the interface by hand. The potentials have no explicit long-range electrostatics. PET-MAD's energies favour large dipoles more than r²SCAN's do, so it probably exaggerates differences between layers. The slab's free faces can set its gap. The melt's height is fixed by an assumed volume for each oxide, which the added thickness mostly repeats.", "note": "This is one small glass. Its step scatters from glass to glass by 0.6 to 1.2 V, depending on the layer, so only the mean of many is a prediction. A state's shares are as our DFT code divides it among the atoms, and another division would give other shares.", "caution": "Some of these results are doubtful; see the notes after them.", "zero_of_the_shifts": "The blank only adds HfO₂ to HfO₂, which should shift nothing, yet its vacuum step lies 0.26 ± 0.05 V from that of the stack with no layer, for an unknown cause. So the zero of these shifts is unsure by about that much, and those from the blank were mostly more negative than the measured ones.", "threshold_shift_of_all_cells_V": {"mean": -0.479, "standard_error": 0.073, "cells": 128, "mean_from_the_stack_with_no_layer": -0.215}, "r2SCAN": {"vacuum_step_hafnia_less_silica_eV": -0.663, "slab_gap_eV": 4.274, "highest_filled_state_shares": {"O": 0.95, "Si": 0.0, "Hf": 0.05, "La": 0.0, "Dy": 0.0}, "lowest_empty_state_shares": {"O": 0.41, "Si": 0.0, "Hf": 0.56, "La": 0.02, "Dy": 0.0}, "threshold_shift_V": -0.881, "largest_force_left_eV_per_angstrom": 0.085, "dopants": {"Dy": {"effective_coordination_number": 5.18, "oxygen_bond_angstrom": 2.281, "share_of_its_oxygens_on_Si": 0.48, "share_of_its_oxygens_on_Hf": 0.57}, "La": {"effective_coordination_number": 4.87, "oxygen_bond_angstrom": 2.434, "share_of_its_oxygens_on_Si": 0.59, "share_of_its_oxygens_on_Hf": 0.35}}, "Si_O_Si_bridges": 39, "oxygens_on_one_Si": 18, "O_O_bonds": 0}, "structure_from_the_learned_potentials": {"cell_angstrom": [10.5, 10.5, 30.0], "elements": "O Si Si Si O O O Si O O O O O O O Si O O Si Si O O Si O O Si O O Si O Si O Si O Si O O O Si O O O O O Si Si O O O Si O O O O Si O O Si O O O O O Si O Si O Si Si Si O O O O O Hf O Hf O O Hf Hf Hf Hf Hf O O O Hf O O O O Hf O Hf O O O O O O O O O O O O O Hf O Hf Hf O Hf Hf O O O O Hf Hf O O O Hf O O Hf O Hf Hf Hf O O O Hf O O O O Hf O O La La O O O O O O O O O La O Dy O Dy Dy La O Dy", "tags": "11101010011010101100010010001110100001111110111101101010100001010011101011112111111121212122222122121222122212212221111121112221112222112212212111111111111111111111", "positions_angstrom": [[1.657, 6.927, 10.14], [6.505, 9.631, 10.723], [2.487, 5.947, 11.096], [6.634, 8.382, 7.757], [3.765, 10.107, 18.385], [3.826, 2.789, 9.072], [7.94, 9.828, 11.433], [9.465, 2.589, 8.525], [0.504, 2.255, 8.061], [7.336, 7.228, 15.282], [9.497, 8.651, 15.899], [0.215, 10.23, 8.018], [5.701, 8.559, 11.664], [9.564, 5.928, 6.337], [5.57, 0.461, 10.901], [0.152, 10.073, 6.383], [8.614, 2.077, 12.761], [5.243, 3.845, 11.144], [8.408, 1.641, 6.088], [4.251, 2.934, 7.532], [5.741, 6.997, 7.759], [3.549, 10.416, 12.767], [5.97, 5.375, 7.68], [7.142, 5.053, 6.616], [4.82, 7.07, 13.677], [5.689, 0.572, 6.35], [8.088, 7.968, 7.214], [10.138, 7.206, 8.648], [9.008, 2.962, 11.527], [9.685, 5.2, 13.616], [6.504, 4.728, 10.725], [8.391, 1.663, 7.723], [3.83, 3.312, 10.562], [6.766, 9.087, 9.199], [2.854, 0.858, 6.396], [1.548, 0.157, 5.724], [4.211, 0.313, 5.68], [1.242, 0.885, 10.247], [0.053, 7.163, 10.175], [10.046, 9.595, 18.58], [2.714, 4.461, 10.527], [2.781, 4.11, 15.523], [0.043, 3.552, 11.827], [4.683, 4.481, 7.233], [9.231, 9.143, 12.148], [8.264, 8.488, 14.824], [8.677, 8.002, 13.26], [9.128, 2.287, 10.074], [3.076, 2.492, 6.471], [6.994, 0.64, 17.555], [9.946, 5.941, 11.059], [6.43, 4.784, 9.116], [6.388, 6.096, 11.664], [9.149, 4.119, 8.128], [5.138, 7.133, 12.12], [2.651, 0.53, 8.006], [1.648, 5.663, 12.468], [9.586, 7.378, 7.114], [9.504, 0.503, 5.689], [8.792, 3.213, 5.689], [6.974, 1.133, 5.499], [3.56, 2.127, 11.632], [6.045, 9.573, 6.844], [4.65, 0.978, 12.191], [5.433, 1.809, 7.386], [8.686, 4.574, 6.634], [10.112, 8.486, 10.96], [3.126, 9.722, 16.95], [0.102, 5.131, 12.338], [1.196, 0.878, 8.64], [7.867, 4.168, 11.398], [10.424, 8.464, 6.217], [8.101, 2.199, 20.843], [1.47, 2.268, 20.851], [1.184, 6.837, 14.918], [0.022, 6.866, 16.407], [10.13, 1.296, 22.686], [3.668, 9.313, 20.264], [5.02, 7.76, 20.851], [9.902, 7.076, 18.604], [8.393, 8.546, 19.026], [9.961, 5.689, 20.332], [1.14, 8.182, 19.064], [6.517, 6.5, 20.375], [6.63, 5.075, 24.074], [10.342, 1.49, 15.265], [4.881, 9.027, 24.439], [4.941, 0.07, 20.905], [4.881, 7.659, 22.968], [5.016, 2.654, 20.805], [3.126, 3.825, 22.488], [6.63, 6.543, 22.68], [10.133, 3.824, 22.491], [10.129, 5.074, 24.077], [3.128, 1.296, 22.683], [6.714, 3.474, 19.855], [4.877, 3.778, 24.439], [1.382, 9.024, 24.44], [6.738, 4.398, 15.126], [10.129, 6.544, 22.684], [3.115, 7.682, 19.06], [1.382, 3.777, 24.451], [1.379, 0.967, 24.501], [8.38, 0.97, 24.5], [0.59, 1.512, 18.099], [8.376, 6.222, 24.498], [6.637, 3.823, 22.491], [4.881, 0.968, 24.493], [7.063, 6.954, 18.483], [4.88, 2.409, 22.967], [6.637, 9.072, 22.485], [10.449, 0.217, 16.774], [1.379, 7.659, 22.965], [1.379, 6.22, 24.498], [8.38, 7.661, 22.966], [3.087, 3.287, 20.342], [1.522, 9.266, 17.081], [8.435, 10.031, 20.418], [7.978, 4.974, 20.398], [0.904, 7.156, 20.739], [10.13, 10.321, 24.071], [3.51, 5.761, 18.601], [1.65, 9.76, 20.202], [6.578, 1.496, 18.896], [3.132, 6.544, 22.684], [6.632, 10.324, 24.07], [10.132, 9.073, 22.484], [8.354, 7.453, 20.79], [6.803, 0.525, 20.722], [0.025, 4.351, 19.119], [1.379, 2.412, 22.975], [8.382, 2.413, 22.972], [3.129, 10.32, 24.07], [8.385, 3.778, 24.449], [5.585, 1.374, 13.444], [9.144, 5.469, 16.427], [3.129, 5.073, 24.075], [6.634, 1.295, 22.68], [4.82, 5.609, 16.927], [4.882, 6.221, 24.501], [8.383, 9.027, 24.441], [7.016, 5.527, 16.838], [3.129, 9.072, 22.483], [1.747, 6.16, 17.444], [4.535, 3.026, 16.33], [5.012, 9.788, 14.653], [6.89, 3.897, 17.907], [3.314, 0.496, 15.936], [3.816, 8.444, 16.161], [8.504, 0.916, 17.004], [6.123, 1.088, 16.259], [3.206, 3.525, 18.285], [10.166, 10.14, 12.948], [2.587, 5.129, 20.214], [7.504, 9.882, 14.63], [0.865, 3.612, 17.128], [5.278, 5.079, 19.746], [10.472, 0.755, 20.183], [3.907, 6.656, 11.228], [7.654, 5.669, 13.673], [8.036, 1.523, 14.746], [1.304, 1.054, 12.468], [6.943, 9.615, 18.089], [3.204, 6.321, 15.294]]}, "structure_after_r2SCAN": {"cell_angstrom": [10.5, 10.5, 30.0], "elements": "O Si Si Si O O O Si O O O O O O O Si O O Si Si O O Si O O Si O O Si O Si O Si O Si O O O Si O O O O O Si Si O O O Si O O O O Si O O Si O O O O O Si O Si O Si Si Si O O O O O Hf O Hf O O Hf Hf Hf Hf Hf O O O Hf O O O O Hf O Hf O O O O O O O O O O O O O Hf O Hf Hf O Hf Hf O O O O Hf Hf O O O Hf O O Hf O Hf Hf Hf O O O Hf O O O O Hf O O La La O O O O O O O O O La O Dy O Dy Dy La O Dy", "tags": "11101010011010101100010010001110100001111110111101101010100001010011101011112111111121212122222122121222122212212221111121112221112222112212212111111111111111111111", "positions_angstrom": [[1.698, 7.032, 10.129], [6.522, 9.684, 10.701], [2.538, 6.017, 11.039], [6.634, 8.382, 7.757], [3.852, 10.131, 18.215], [3.826, 2.789, 9.072], [7.956, 9.894, 11.403], [9.465, 2.589, 8.525], [0.504, 2.255, 8.061], [7.397, 7.242, 15.186], [9.561, 8.665, 15.807], [0.215, 10.23, 8.018], [5.742, 8.62, 11.672], [9.564, 5.928, 6.337], [5.572, 0.506, 10.821], [0.152, 10.073, 6.383], [8.705, 2.072, 12.7], [5.256, 3.885, 11.151], [8.408, 1.641, 6.088], [4.251, 2.934, 7.532], [5.741, 6.997, 7.759], [3.586, 10.431, 12.678], [5.97, 5.375, 7.68], [7.142, 5.053, 6.616], [4.93, 7.041, 13.616], [5.689, 0.572, 6.35], [8.088, 7.968, 7.214], [10.138, 7.206, 8.648], [9.061, 2.985, 11.489], [9.771, 5.18, 13.564], [6.534, 4.735, 10.714], [8.391, 1.663, 7.723], [3.843, 3.365, 10.544], [6.766, 9.087, 9.199], [2.854, 0.858, 6.396], [1.548, 0.157, 5.724], [4.211, 0.313, 5.68], [1.241, 0.887, 10.242], [0.088, 7.206, 10.16], [10.169, 9.642, 18.437], [2.774, 4.552, 10.423], [2.895, 4.116, 15.314], [0.099, 3.574, 11.733], [4.683, 4.481, 7.233], [9.244, 9.178, 12.093], [8.325, 8.503, 14.742], [8.715, 8.004, 13.176], [9.114, 2.282, 10.055], [3.076, 2.492, 6.471], [7.108, 0.655, 17.401], [10.004, 5.97, 11.032], [6.43, 4.784, 9.116], [6.454, 6.144, 11.577], [9.149, 4.119, 8.128], [5.208, 7.161, 12.062], [2.651, 0.53, 8.006], [1.723, 5.666, 12.405], [9.586, 7.378, 7.114], [9.504, 0.503, 5.689], [8.792, 3.213, 5.689], [6.974, 1.133, 5.499], [3.556, 2.188, 11.616], [6.045, 9.573, 6.844], [4.657, 1.021, 12.119], [5.433, 1.809, 7.386], [8.686, 4.574, 6.634], [10.09, 8.532, 10.885], [3.215, 9.723, 16.789], [0.179, 5.135, 12.28], [1.196, 0.878, 8.64], [7.902, 4.183, 11.384], [10.424, 8.464, 6.217], [8.239, 2.216, 20.661], [1.591, 2.307, 20.668], [1.295, 6.954, 14.754], [0.165, 6.909, 16.267], [10.254, 1.354, 22.499], [3.787, 9.328, 20.09], [5.151, 7.785, 20.658], [10.054, 7.114, 18.444], [8.51, 8.569, 18.821], [10.081, 5.728, 20.178], [1.252, 8.248, 18.941], [6.65, 6.512, 20.213], [6.754, 5.133, 23.888], [10.469, 1.49, 15.103], [5.005, 9.085, 24.252], [5.05, 0.097, 20.706], [5.005, 7.717, 22.782], [5.146, 2.686, 20.624], [3.249, 3.882, 22.302], [6.753, 6.6, 22.493], [10.257, 3.882, 22.305], [10.253, 5.131, 23.89], [3.251, 1.353, 22.496], [6.854, 3.486, 19.669], [5.001, 3.836, 24.252], [1.506, 9.081, 24.254], [6.861, 4.387, 14.98], [10.252, 6.601, 22.497], [3.204, 7.7, 18.878], [1.506, 3.835, 24.264], [1.503, 1.024, 24.314], [8.503, 1.028, 24.313], [0.709, 1.531, 17.94], [8.5, 6.279, 24.311], [6.76, 3.88, 22.304], [5.004, 1.026, 24.306], [7.201, 6.957, 18.312], [5.004, 2.467, 22.781], [6.761, 9.13, 22.299], [10.562, 0.238, 16.633], [1.503, 7.716, 22.779], [1.502, 6.278, 24.312], [8.504, 7.718, 22.78], [3.217, 3.309, 20.155], [1.614, 9.262, 16.918], [8.513, 10.038, 20.206], [8.115, 4.99, 20.22], [1.049, 7.185, 20.586], [10.254, 10.378, 23.885], [3.644, 5.785, 18.419], [1.766, 9.818, 20.06], [6.685, 1.489, 18.741], [3.255, 6.602, 22.497], [6.756, 10.382, 23.884], [10.256, 9.131, 22.298], [8.476, 7.484, 20.602], [6.913, 0.545, 20.577], [0.184, 4.418, 18.966], [1.503, 2.469, 22.788], [8.506, 2.471, 22.786], [3.253, 10.378, 23.884], [8.509, 3.836, 24.263], [5.607, 1.423, 13.355], [9.265, 5.534, 16.288], [3.252, 5.13, 23.888], [6.757, 1.352, 22.494], [4.961, 5.612, 16.748], [5.005, 6.278, 24.314], [8.507, 9.085, 24.255], [7.138, 5.548, 16.705], [3.253, 9.13, 22.297], [1.912, 6.113, 17.207], [4.695, 3.08, 16.105], [5.108, 9.786, 14.528], [7.042, 3.882, 17.724], [3.392, 0.482, 15.763], [3.918, 8.444, 16.024], [8.626, 0.961, 16.874], [6.239, 1.13, 16.112], [3.333, 3.545, 18.098], [10.193, 10.125, 12.929], [2.755, 5.162, 20.035], [7.582, 9.904, 14.537], [1.019, 3.637, 16.964], [5.432, 5.101, 19.546], [10.57, 0.8, 20.027], [3.959, 6.725, 11.177], [7.742, 5.7, 13.558], [8.126, 1.552, 14.667], [1.33, 1.042, 12.502], [7.065, 9.601, 17.834], [3.293, 6.334, 15.158]]}, "notes_on_the_results": {"known_limit": "Where our DFT code holds a lanthanide's 4f shell in the core, it uses pslibrary's PAW files with an added f projector. That projector was set by agreement with VASP, so a repeat in VASP isn't wholly independent. "}, "run_times": ["melt and quench of 2 cells with the learned potential PET-MAD, 64 runs (164 atoms): 2,774 to 5,912 s each on 4 vCPUs (AMD EPYC, Intel Xeon).", "r²SCAN relaxation in our DFT code, 128 runs (164 atoms): 111 to 2,070 s each on 16 vCPUs (AMD EPYC, Intel Xeon).", "HSE06 single point in our DFT code, 4 runs (164 atoms): 469 to 1,177 s each on 16 vCPUs (AMD EPYC, Intel Xeon)."]}